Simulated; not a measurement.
{"material": "Sr₀.₅Ca₀.₅ZrO₃/PbSnO₃ on PbHfO₃(001)", "family": "junctions of perovskite oxides", "design": {"substrate": "PbHfO3", "face": "001", "first": "Sr0.5Ca0.5ZrO3", "second": "PbSnO3"}, "junction": "Sr₀.₅Ca₀.₅ZrO₃/PbSnO₃ on PbHfO₃(001)", "structure": "perovskite", "substrate": "PbHfO₃", "face": "(001)", "method": {"program": "dft", "version": "0.2.0 for most permittivities and relaxations of superlattices", "settings": "PAW at 520 eV. Each layer is relaxed in r²SCAN as a strained bulk crystal. Its band edges are those of a dielectric-dependent hybrid, which is PBE0 with its share of exact exchange set once to the inverse of the layer's electronic permittivity in r²SCAN. r²SCAN adds the shifts from a finer k-mesh and from spin–orbit coupling. The potentials at the atoms of an r²SCAN superlattice line up the two layers, whose middles are held while the interfaces relax, and the barriers are the mean of its two interfaces'."}, "check_against_measurements": {"summary": "The barrier for holes was compared with five measured junctions (Schafranek et al., 2011; Treske et al., 2015; Baniecki et al., 2017; Kim et al., 2019; Hoffmann et al., 2026), which are too few for a verdict. Two of the five are photoemission values that their authors think 0.3 and 0.4 eV too small, and two more junctions were left out since laboratories disagree. Its mean error was 0.58 eV in a value, more than the measured values' mean size of 0.34 eV, and 0.43 eV in a change between two junctions, which beats predicting no change (0.73 eV) only through one of the five. Two barriers calculated as 1.1 eV were measured as 0.16 and 0.30 eV, and one calculated as −0.54 eV as 0.15 eV. HSE06, which hadn't been chosen beforehand, did better on the same five, with 0.37 eV in a value and 0.16 eV in a change. The barrier for electrons did worse than predicting no change, with a mean error of 1.2 eV on six junctions, whose values were derived from valence offsets and gaps, or from tunnelling fits that their authors call underestimates (Kim et al., 2017 and 2019; Cho et al., 2021). Alloys and the gaps are unchecked.", "properties": {"barrier for holes": {"bar": "missed, with too few cases, an error in a change of 0.43 eV, against a bar of 0.35 and 0.73 for predicting no change, and an error in a value of 0.58 eV, against a bar of 0.17", "least_change_taken_as_resolved": "0.75 eV"}}, "failed": {"barrier for electrons": "an error in a change of 0.83 eV, against a bar of 0.13 and 0.27 for predicting no change"}}, "warnings": "An alloy is one small ordered cell, the interfaces are undoped, and the atoms don't vibrate. Whether a layer could be grown, or would relax its strain, separate or take another structure, is untested. Each bulk layer keeps a centre of inversion, so a ferroelectric is calculated unpolarised. The superlattice's free planes can polarise. In five junctions with a titanate, barring their moves in the plane changed the r²SCAN line-up by up to 0.05 eV. Relaxed in the DFT code's r²SCAN, eleven alloys' lattice constants lay from 0.1% below to 0.8% above the interpolated ones, so an alloy's strains can be out by that much. Two B cations in equal amounts are in rock-salt order, whose gap may be far from a random alloy's. The layers share an AO plane at one interface and a BO₂ plane at the other, and the barriers are the mean of the two. Those planes leave no charge even where the cations' valences differ, so any electron gas is left out.", "definitions": "The barrier for electrons is the second layer's conduction edge less the first's, and that for holes is the first's valence edge less the second's. Of the four methods, the last is the result, and the only one that the check against measurements speaks of. The substrate only sets the lattice in the plane. Strain is positive under tension, against a lattice that in an alloy is interpolated linearly between calculated ones.", "barriers_from_the_first_layer_into_the_second_eV": {"r²SCAN": {"electrons": -1.575, "holes": -0.545}, "HSE06": {"electrons": -1.756, "holes": -0.72}, "dielectric-dependent hybrid": {"electrons": -1.936, "holes": -1.004}, "that hybrid with spin–orbit coupling": {"electrons": -1.959, "holes": -0.977}}, "calculated_alignment": "straddling (type I)", "layers": [{"material": "Sr₀.₅Ca₀.₅ZrO₃", "is_an_ordered_model_of_an_alloy": true, "strains_along_the_cell_vectors_in_the_plane_percent": [1.25, 1.25], "principal_strains_in_the_plane_percent": [1.25, 1.25], "strain_along_the_growth_percent": -0.64, "mean_bonds_A": {"Zr–O": 2.111}, "mean_B_O_B_angles_degrees": {"in the plane": 151.9, "across the plane": 148.9}, "electronic_permittivity_r2scan": 4.26, "share_of_exact_exchange": 0.235, "orbitals_of_the_edges_r2scan": {"valence": {"O 2p": 0.99, "Zr 4p": 0.009}, "conduction": {"O 2p": 0.028, "Zr 4d": 0.972}}, "gap_eV": {"r²SCAN": 4.323, "HSE06": 5.37, "dielectric-dependent hybrid": 5.977, "that hybrid with spin–orbit coupling": 5.963}, "structure_before_relaxing_A": {"symbols": ["O", "O", "O", "O", "O", "O", "O", "O", "O", "O", "O", "O", "Zr", "Zr", "Zr", "Zr", "Sr", "Ca", "Sr", "Ca"], "cell": [[5.814, 0.0, 0.0], [0.0, 5.814, 0.0], [0.0, 0.0, 8.059515]], "positions": [[1.30815, 1.59885, -0.201498], [4.21515, 1.30815, 0.201498], [1.59885, 4.50585, -0.201498], [4.50585, 4.21515, 0.201498], [0.290685, 0.0, 2.014879], [2.616315, 2.907, 2.014879], [1.30815, 1.59885, 4.231256], [4.21515, 1.30815, 3.82826], [1.59885, 4.50585, 4.231256], [4.50585, 4.21515, 3.82826], [-0.290685, 0.0, 6.044636], [3.197685, 2.907, 6.044636], [0.0, 0.0, 0.0], [2.907, 2.907, 0.0], [0.0, 0.0, 4.029758], [2.907, 2.907, 4.029758], [2.907, 0.0, 2.014879], [0.0, 2.907, 2.014879], [2.907, 0.0, 6.044636], [0.0, 2.907, 6.044636]]}, "structure_after_relaxing_A": {"symbols": ["O", "O", "O", "O", "O", "O", "O", "O", "O", "O", "O", "O", "Zr", "Zr", "Zr", "Zr", "Sr", "Ca", "Sr", "Ca"], "cell": [[5.814, 0.0, 0.0], [0.0, 5.814, 0.0], [0.0, 0.0, 8.068003]], "positions": [[1.198499, 1.711034, 7.627728], [4.118928, 1.212036, 0.305818], [1.695072, 4.601964, 7.762185], [4.615501, 4.102966, 0.440275], [0.467775, 0.278914, 2.017001], [2.331731, 2.969719, 2.017001], [1.198499, 1.711034, 4.474276], [4.118928, 1.212036, 3.728184], [1.695072, 4.601964, 4.339819], [4.615501, 4.102966, 3.593727], [5.346225, -0.278914, 6.051002], [3.482269, 2.844281, 6.051002], [0.0, 0.0, 0.0], [2.907, 2.907, 0.0], [0.0, 0.0, 4.034001], [2.907, 2.907, 4.034001], [2.941159, -0.20553, 2.017001], [-0.04158, 2.685888, 2.017001], [2.872841, 0.20553, 6.051002], [0.04158, 3.128112, 6.051002]]}}, {"material": "PbSnO₃", "is_an_ordered_model_of_an_alloy": false, "strains_along_the_cell_vectors_in_the_plane_percent": [0.96, 0.96], "principal_strains_in_the_plane_percent": [0.96, 0.96], "strain_along_the_growth_percent": -1.22, "mean_bonds_A": {"Sn–O": 2.072}, "mean_B_O_B_angles_degrees": {"in the plane": 161.5, "across the plane": 157.9}, "electronic_permittivity_r2scan": 5.58, "share_of_exact_exchange": 0.179, "orbitals_of_the_edges_r2scan": {"valence": {"O 2p": 0.762, "Sn 5p": 0.006, "Pb 6s": 0.223}, "conduction": {"O 2s": 0.123, "O 2p": 0.278, "Sn 5s": 0.554, "Pb 6s": 0.044}}, "gap_eV": {"r²SCAN": 2.203, "HSE06": 2.894, "dielectric-dependent hybrid": 3.037, "that hybrid with spin–orbit coupling": 3.027}, "structure_before_relaxing_A": {"symbols": ["O", "O", "O", "O", "O", "O", "O", "O", "O", "O", "O", "O", "Sn", "Sn", "Sn", "Sn", "Pb", "Pb", "Pb", "Pb"], "cell": [[5.814, 0.0, 0.0], [0.0, 5.814, 0.0], [0.0, 0.0, 8.097687]], "positions": [[1.30815, 1.59885, -0.202454], [4.21515, 1.30815, 0.202454], [1.59885, 4.50585, -0.202454], [4.50585, 4.21515, 0.202454], [0.290684, 0.0, 2.024422], [2.616316, 2.907, 2.024422], [1.30815, 1.59885, 4.251297], [4.21515, 1.30815, 3.84639], [1.59885, 4.50585, 4.251297], [4.50585, 4.21515, 3.84639], [-0.290684, 0.0, 6.073265], [3.197684, 2.907, 6.073265], [0.0, 0.0, 0.0], [2.907, 2.907, 0.0], [0.0, 0.0, 4.048844], [2.907, 2.907, 4.048844], [2.907, 0.0, 2.024422], [0.0, 2.907, 2.024422], [2.907, 0.0, 6.073265], [0.0, 2.907, 6.073265]]}, "structure_after_relaxing_A": {"symbols": ["O", "O", "O", "O", "O", "O", "O", "O", "O", "O", "O", "O", "Sn", "Sn", "Sn", "Sn", "Pb", "Pb", "Pb", "Pb"], "cell": [[5.814, 0.0, 0.0], [0.0, 5.814, 0.0], [0.0, 0.0, 8.044721]], "positions": [[1.452627, 1.454415, 7.709826], [4.359627, 1.452585, 0.334896], [1.454373, 4.361415, 7.709826], [4.361373, 4.359585, 0.334896], [0.393003, -0.000818, 2.01118], [2.513997, 2.906182, 2.01118], [1.452627, 1.454415, 4.357256], [4.359627, 1.452585, 3.687465], [1.454373, 4.361415, 4.357256], [4.361373, 4.359585, 3.687465], [5.420997, 0.000818, 6.033541], [3.300003, 2.907818, 6.033541], [-0.0, -0.0, -0.0], [2.907, 2.907, -0.0], [0.0, -0.0, 4.022361], [2.907, 2.907, 4.022361], [2.999872, 0.000688, 2.01118], [-0.092872, 2.907688, 2.01118], [2.814128, -0.000688, 6.033541], [0.092872, 2.906312, 6.033541]]}}], "superlattice": {"thicknesses_A": {"PbSnO₃": 22.1, "Sr₀.₅Ca₀.₅ZrO₃": 26.2}, "atoms_held": [1, 3, 6, 8, 11, 14, 17, 20, 23, 26, 29, 31, 34, 36, 39, 42, 45, 48, 51, 53, 56, 59, 63, 66, 70, 73, 76, 79, 82, 85, 89, 92, 95, 98, 102, 105, 108, 111, 115, 118], "structure_before_relaxing_A": {"symbols": ["O", "O", "O", "O", "O", "O", "O", "O", "O", "O", "O", "O", "O", "O", "O", "O", "O", "O", "O", "O", "O", "O", "O", "O", "O", "O", "O", "O", "O", "O", "O", "O", "O", "Sn", "Sn", "Sn", "Sn", "Sn", "Sn", "Sn", "Sn", "Sn", "Sn", "Sn", "Pb", "Pb", "Pb", "Pb", "Pb", "Pb", "Pb", "Pb", "Pb", "Pb", "Pb", "O", "O", "O", "O", "O", "O", "O", "O", "O", "O", "O", "O", "O", "O", "O", "O", "O", "O", "O", "O", "O", "O", "O", "O", "O", "O", "O", "O", "O", "O", "O", "O", "O", "O", "O", "O", "O", "O", "O", "Zr", "Zr", "Zr", "Zr", "Zr", "Zr", "Zr", "Zr", "Zr", "Zr", "Zr", "Zr", "Zr", "Sr", "Sr", "Sr", "Ca", "Ca", "Ca", "Sr", "Sr", "Sr", "Sr", "Ca", "Ca", "Ca"], "cell": [[5.814, 0.0, 0.0], [0.0, 5.814, 0.0], [0.0, 0.0, 48.343992]], "positions": [[1.452627, 1.454415, 48.009097], [1.452627, 1.454415, 7.709826], [1.452627, 1.454415, 15.754547], [4.359627, 1.452585, 8.379617], [4.359627, 1.452585, 16.424338], [1.454373, 4.361415, 48.009097], [1.454373, 4.361415, 7.709826], [1.454373, 4.361415, 15.754547], [4.361373, 4.359585, 8.379617], [4.361373, 4.359585, 16.424338], [0.393003, 5.813182, 2.01118], [0.393003, 5.813182, 10.055901], [0.393003, 5.813182, 18.100622], [2.513997, 2.906182, 2.01118], [2.513997, 2.906182, 10.055901], [2.513997, 2.906182, 18.100622], [1.452627, 1.454415, 4.357256], [1.452627, 1.454415, 12.401977], [1.452627, 1.454415, 20.446698], [4.359627, 1.452585, 3.687465], [4.359627, 1.452585, 11.732186], [4.359627, 1.452585, 19.776907], [1.454373, 4.361415, 4.357256], [1.454373, 4.361415, 12.401977], [1.454373, 4.361415, 20.446698], [4.361373, 4.359585, 3.687465], [4.361373, 4.359585, 11.732186], [4.361373, 4.359585, 19.776907], [5.420997, 0.000818, 6.033541], [5.420997, 0.000818, 14.078262], [3.300003, 2.907818, 6.033541], [3.300003, 2.907818, 14.078262], [3.300003, 2.907818, 22.122983], [0.0, 0.0, -0.0], [0.0, 0.0, 8.044721], [0.0, 0.0, 16.089442], [2.907, 2.907, 8.044721], [2.907, 2.907, 16.089442], [0.0, 0.0, 4.022361], [0.0, 0.0, 12.067082], [0.0, 0.0, 20.111803], [2.907, 2.907, 4.022361], [2.907, 2.907, 12.067082], [2.907, 2.907, 20.111803], [2.999872, 0.000688, 2.01118], [2.999872, 0.000688, 10.055901], [2.999872, 0.000688, 18.100622], [5.721128, 2.907688, 2.01118], [5.721128, 2.907688, 10.055901], [5.721128, 2.907688, 18.100622], [2.814128, 5.813312, 6.033541], [2.814128, 5.813312, 14.078262], [0.092872, 2.906312, 6.033541], [0.092872, 2.906312, 14.078262], [0.092872, 2.906312, 22.122983], [1.198499, 1.711034, 23.699709], [1.198499, 1.711034, 31.767712], [1.198499, 1.711034, 39.835715], [4.118928, 1.212036, 24.445802], [4.118928, 1.212036, 32.513805], [4.118928, 1.212036, 40.581808], [4.118928, 1.212036, 0.305818], [1.695072, 4.601964, 23.834166], [1.695072, 4.601964, 31.902169], [1.695072, 4.601964, 39.970172], [4.615501, 4.102966, 24.580259], [4.615501, 4.102966, 32.648262], [4.615501, 4.102966, 40.716265], [4.615501, 4.102966, 0.440275], [0.467775, 0.278914, 26.156985], [0.467775, 0.278914, 34.224988], [0.467775, 0.278914, 42.292991], [2.331731, 2.969719, 26.156985], [2.331731, 2.969719, 34.224988], [2.331731, 2.969719, 42.292991], [1.198499, 1.711034, 28.61426], [1.198499, 1.711034, 36.682263], [1.198499, 1.711034, 44.750266], [4.118928, 1.212036, 27.868168], [4.118928, 1.212036, 35.936171], [4.118928, 1.212036, 44.004174], [1.695072, 4.601964, 28.479803], [1.695072, 4.601964, 36.547806], [1.695072, 4.601964, 44.615809], [4.615501, 4.102966, 27.733711], [4.615501, 4.102966, 35.801714], [4.615501, 4.102966, 43.869717], [5.346225, 5.535086, 22.122983], [5.346225, 5.535086, 30.190986], [5.346225, 5.535086, 38.258989], [5.346225, 5.535086, 46.326992], [3.482269, 2.844281, 30.190986], [3.482269, 2.844281, 38.258989], [3.482269, 2.844281, 46.326992], [0.0, 0.0, 24.139984], [0.0, 0.0, 32.207987], [0.0, 0.0, 40.27599], [2.907, 2.907, 24.139984], [2.907, 2.907, 32.207987], [2.907, 2.907, 40.27599], [2.907, 2.907, 0.0], [0.0, 0.0, 28.173985], [0.0, 0.0, 36.241988], [0.0, 0.0, 44.309991], [2.907, 2.907, 28.173985], [2.907, 2.907, 36.241988], [2.907, 2.907, 44.309991], [2.941159, 5.60847, 26.156985], [2.941159, 5.60847, 34.224988], [2.941159, 5.60847, 42.292991], [5.77242, 2.685888, 26.156985], [5.77242, 2.685888, 34.224988], [5.77242, 2.685888, 42.292991], [2.872841, 0.20553, 22.122983], [2.872841, 0.20553, 30.190986], [2.872841, 0.20553, 38.258989], [2.872841, 0.20553, 46.326992], [0.04158, 3.128112, 30.190986], [0.04158, 3.128112, 38.258989], [0.04158, 3.128112, 46.326992]]}, "structure_after_relaxing_A": {"symbols": ["O", "O", "O", "O", "O", "O", "O", "O", "O", "O", "O", "O", "O", "O", "O", "O", "O", "O", "O", "O", "O", "O", "O", "O", "O", "O", "O", "O", "O", "O", "O", "O", "O", "Sn", "Sn", "Sn", "Sn", "Sn", "Sn", "Sn", "Sn", "Sn", "Sn", "Sn", "Pb", "Pb", "Pb", "Pb", "Pb", "Pb", "Pb", "Pb", "Pb", "Pb", "Pb", "O", "O", "O", "O", "O", "O", "O", "O", "O", "O", "O", "O", "O", "O", "O", "O", "O", "O", "O", "O", "O", "O", "O", "O", "O", "O", "O", "O", "O", "O", "O", "O", "O", "O", "O", "O", "O", "O", "O", "Zr", "Zr", "Zr", "Zr", "Zr", "Zr", "Zr", "Zr", "Zr", "Zr", "Zr", "Zr", "Zr", "Sr", "Sr", "Sr", "Ca", "Ca", "Ca", "Sr", "Sr", "Sr", "Sr", "Ca", "Ca", "Ca"], "cell": [[5.814, 0.0, 0.0], [0.0, 5.814, 0.0], [0.0, 0.0, 48.343992]], "positions": [[1.243665, 1.617881, 47.917372], [1.452627, 1.454415, 7.709826], [1.420029, 1.481176, 15.751791], [4.359627, 1.452585, 8.379617], [4.33159, 1.4222, 16.414887], [1.556013, 4.488462, 47.956741], [1.454373, 4.361415, 7.709826], [1.479754, 4.382738, 15.756637], [4.361373, 4.359585, 8.379617], [4.393047, 4.324841, 16.419419], [0.357344, 5.672773, 1.990821], [0.393003, 5.813182, 10.055901], [0.379493, 5.902255, 18.095062], [2.600123, 2.788958, 2.022128], [2.513997, 2.906182, 10.055901], [2.500537, 2.899416, 18.090275], [1.460883, 1.433338, 4.342412], [1.452627, 1.454415, 12.401977], [1.358074, 1.544522, 20.443432], [4.300741, 1.369087, 3.719496], [4.359627, 1.452585, 11.732186], [4.257243, 1.366, 19.804831], [1.460297, 4.350876, 4.33722], [1.454373, 4.361415, 12.401977], [1.554529, 4.469823, 20.432676], [4.435931, 4.281556, 3.711249], [4.361373, 4.359585, 11.732186], [4.407312, 4.315156, 19.773886], [5.436308, -0.108495, 6.033305], [5.420997, 0.000818, 14.078262], [3.2936, 2.813803, 6.035387], [3.300003, 2.907818, 14.078262], [3.263742, 2.845924, 22.101339], [-0.008895, 0.026462, -0.051211], [0.0, 0.0, 8.044721], [-0.001179, -0.014896, 16.084531], [2.907, 2.907, 8.044721], [2.909266, 2.903967, 16.084992], [0.006497, 0.018659, 4.020241], [0.0, 0.0, 12.067082], [0.005887, -0.02186, 20.104073], [2.912067, 2.91926, 4.030806], [2.907, 2.907, 12.067082], [2.899689, 2.931345, 20.095478], [2.990619, 0.150452, 2.038395], [2.999872, 0.000688, 10.055901], [3.003795, -0.02483, 18.099795], [5.739177, 3.092557, 2.00807], [5.721128, 2.907688, 10.055901], [5.73487, 2.801527, 18.092159], [2.819777, 5.933584, 6.033328], [2.814128, 5.813312, 14.078262], [0.087504, 3.039429, 6.028839], [0.092872, 2.906312, 14.078262], [0.095244, 2.84509, 22.099201], [1.268746, 1.665924, 23.832329], [1.198499, 1.711034, 31.767712], [1.198719, 1.710929, 39.8264], [4.186692, 1.263213, 24.473867], [4.118928, 1.212036, 32.513805], [4.116082, 1.21454, 40.575113], [4.144997, 1.213948, 0.204907], [1.752832, 4.642746, 23.906343], [1.695072, 4.601964, 31.902169], [1.691777, 4.603564, 39.965863], [4.614351, 4.129923, 24.594394], [4.615501, 4.102966, 32.648262], [4.611896, 4.107114, 40.718197], [4.551712, 4.1679, 0.230022], [0.464713, 0.260202, 26.170882], [0.467775, 0.278914, 34.224988], [0.467704, 0.293567, 42.285541], [2.338692, 2.973488, 26.171394], [2.331731, 2.969719, 34.224988], [2.322661, 2.973098, 42.281473], [1.204105, 1.706317, 28.612503], [1.198499, 1.711034, 36.682263], [1.176495, 1.740555, 44.736693], [4.128318, 1.21292, 27.876131], [4.118928, 1.212036, 35.936171], [4.108522, 1.223755, 43.981995], [1.701357, 4.599727, 28.495904], [1.695072, 4.601964, 36.547806], [1.701448, 4.626548, 44.581979], [4.623887, 4.094944, 27.740477], [4.615501, 4.102966, 35.801714], [4.610334, 4.114419, 43.884331], [5.412994, 5.852227, 22.10546], [5.342902, 5.530285, 30.195872], [5.346225, 5.535086, 38.258989], [5.361002, 5.587576, 46.30784], [3.487096, 2.840923, 30.196109], [3.482269, 2.844281, 38.258989], [3.447325, 2.833596, 46.308872], [0.022236, -0.052023, 24.162794], [0.0, 0.0, 32.207987], [-0.002279, 0.004563, 40.272041], [2.926457, 2.901959, 24.174394], [2.907, 2.907, 32.207987], [2.904031, 2.908893, 40.269301], [2.878558, 2.941527, -0.04815], [0.002315, -0.010032, 28.184123], [0.0, 0.0, 36.241988], [-0.003594, 0.014185, 44.296277], [2.914285, 2.910416, 28.183768], [2.907, 2.907, 36.241988], [2.886406, 2.907882, 44.290102], [2.941919, 5.63001, 26.157537], [2.941159, 5.60847, 34.224988], [2.936136, 5.610052, 42.284488], [5.779636, 2.646577, 26.167404], [5.77242, 2.685888, 34.224988], [5.762374, 2.692677, 42.298772], [2.887926, 0.13361, 22.07883], [2.874929, 0.208332, 30.196484], [2.872841, 0.20553, 38.258989], [2.869399, 0.186748, 46.3224], [0.044835, 3.124789, 30.191875], [0.04158, 3.128112, 38.258989], [0.01016, 3.147788, 46.336603]]}}, "run_times": ["r²SCAN relaxation of a strained layer in the DFT code, 4 runs (20 atoms): 43 to 106 s each on 16 vCPUs (AMD EPYC, Intel Xeon).", "r²SCAN bands and permittivity of a strained layer in the DFT code, 2 runs (20 atoms): 62 to 146 s each on 16 vCPUs (AMD EPYC, Intel Xeon).", "r²SCAN, HSE06, dielectric-dependent hybrid and spin–orbit levels of a strained layer in the DFT code, 2 runs (20 atoms): 241 to 261 s each on 16 vCPUs (Intel Xeon).", "r²SCAN relaxation of the superlattice (120 atoms): 331 s on 16 vCPUs (Intel Xeon)."]}